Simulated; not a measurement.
{"material": "K₀.₅Na₀.₅Ta₀.₂₅Nb₀.₇₅O₃/Ba₀.₅Pb₀.₅Ti₀.₇₅Ge₀.₂₅O₃ on K₀.₅Na₀.₅Ta₀.₂₅Nb₀.₇₅O₃(001)", "family": "junctions of perovskite oxides", "design": {"substrate": "K0.5Na0.5Ta0.25Nb0.75O3", "face": "001", "first": "K0.5Na0.5Ta0.25Nb0.75O3", "second": "Ba0.5Pb0.5Ti0.75Ge0.25O3"}, "junction": "K₀.₅Na₀.₅Ta₀.₂₅Nb₀.₇₅O₃/Ba₀.₅Pb₀.₅Ti₀.₇₅Ge₀.₂₅O₃ on K₀.₅Na₀.₅Ta₀.₂₅Nb₀.₇₅O₃(001)", "structure": "perovskite", "substrate": "K₀.₅Na₀.₅Ta₀.₂₅Nb₀.₇₅O₃", "face": "(001)", "method": {"program": "dft", "version": "0.2.0 for most permittivities and relaxations of superlattices", "settings": "PAW at 520 eV. Each layer is relaxed in r²SCAN as a strained bulk crystal. Its band edges are those of a dielectric-dependent hybrid, which is PBE0 with its share of exact exchange set once to the inverse of the layer's electronic permittivity in r²SCAN. r²SCAN adds the shifts from a finer k-mesh and from spin–orbit coupling. The potentials at the atoms of an r²SCAN superlattice line up the two layers, whose middles are held while the interfaces relax, and the barriers are the mean of its two interfaces'."}, "check_against_measurements": {"summary": "The barrier for holes was compared with five measured junctions (Schafranek et al., 2011; Treske et al., 2015; Baniecki et al., 2017; Kim et al., 2019; Hoffmann et al., 2026), which are too few for a verdict. Two of the five are photoemission values that their authors think 0.3 and 0.4 eV too small, and two more junctions were left out since laboratories disagree. Its mean error was 0.58 eV in a value, more than the measured values' mean size of 0.34 eV, and 0.43 eV in a change between two junctions, which beats predicting no change (0.73 eV) only through one of the five. Two barriers calculated as 1.1 eV were measured as 0.16 and 0.30 eV, and one calculated as −0.54 eV as 0.15 eV. HSE06, which hadn't been chosen beforehand, did better on the same five, with 0.37 eV in a value and 0.16 eV in a change. The barrier for electrons did worse than predicting no change, with a mean error of 1.2 eV on six junctions, whose values were derived from valence offsets and gaps, or from tunnelling fits that their authors call underestimates (Kim et al., 2017 and 2019; Cho et al., 2021). Alloys and the gaps are unchecked.", "properties": {"barrier for holes": {"bar": "missed, with too few cases, an error in a change of 0.43 eV, against a bar of 0.35 and 0.73 for predicting no change, and an error in a value of 0.58 eV, against a bar of 0.17", "least_change_taken_as_resolved": "0.75 eV"}}, "failed": {"barrier for electrons": "an error in a change of 0.83 eV, against a bar of 0.13 and 0.27 for predicting no change"}}, "warnings": "An alloy is one small ordered cell, the interfaces are undoped, and the atoms don't vibrate. Whether a layer could be grown, or would relax its strain, separate or take another structure, is untested. Each bulk layer keeps a centre of inversion, so a ferroelectric is calculated unpolarised. The superlattice's free planes can polarise. In five junctions with a titanate, barring their moves in the plane changed the r²SCAN line-up by up to 0.05 eV. Relaxed in the DFT code's r²SCAN, eleven alloys' lattice constants lay from 0.1% below to 0.8% above the interpolated ones, so an alloy's strains can be out by that much. Two B cations in equal amounts are in rock-salt order, whose gap may be far from a random alloy's. The layers share an AO plane at one interface and a BO₂ plane at the other, and the barriers are the mean of the two. Those planes leave no charge even where the cations' valences differ, so any electron gas is left out.", "definitions": "The barrier for electrons is the second layer's conduction edge less the first's, and that for holes is the first's valence edge less the second's. Of the four methods, the last is the result, and the only one that the check against measurements speaks of. The substrate only sets the lattice in the plane. Strain is positive under tension, against a lattice that in an alloy is interpolated linearly between calculated ones.", "barriers_from_the_first_layer_into_the_second_eV": {"r²SCAN": {"electrons": 0.336, "holes": -0.626}, "HSE06": {"electrons": 0.487, "holes": -0.869}, "dielectric-dependent hybrid": {"electrons": 0.363, "holes": -0.932}, "that hybrid with spin–orbit coupling": {"electrons": 0.37, "holes": -0.943}}, "calculated_alignment": "staggered (type II)", "layers": [{"material": "K₀.₅Na₀.₅Ta₀.₂₅Nb₀.₇₅O₃", "is_an_ordered_model_of_an_alloy": true, "strains_along_the_cell_vectors_in_the_plane_percent": [0.0, 0.0], "principal_strains_in_the_plane_percent": [0.0, 0.0], "strain_along_the_growth_percent": 0.99, "mean_bonds_A": {"Ta–O": 1.978, "Nb–O": 1.979}, "mean_B_O_B_angles_degrees": {"in the plane": 173.6, "across the plane": 174.2}, "electronic_permittivity_r2scan": 5.36, "share_of_exact_exchange": 0.187, "orbitals_of_the_edges_r2scan": {"valence": {"O 2p": 0.996}, "conduction": {"Ta 5d": 0.009, "Nb 4d": 0.988}}, "gap_eV": {"r²SCAN": 2.117, "HSE06": 3.011, "dielectric-dependent hybrid": 3.221, "that hybrid with spin–orbit coupling": 3.202}, "structure_before_relaxing_A": {"symbols": ["O", "O", "O", "O", "O", "O", "O", "O", "O", "O", "O", "O", "Ta", "Nb", "Nb", "Nb", "K", "Na", "K", "Na"], "cell": [[5.57, 0.0, 0.0], [0.0, 5.57, 0.0], [0.0, 0.0, 7.878]], "positions": [[1.25325, 1.53175, -0.196929], [4.03825, 1.25325, 0.196929], [1.53175, 4.31675, -0.196929], [4.31675, 4.03825, 0.196929], [0.278529, 0.0, 1.9695], [2.506471, 2.785, 1.9695], [1.25325, 1.53175, 4.135929], [4.03825, 1.25325, 3.742071], [1.53175, 4.31675, 4.135929], [4.31675, 4.03825, 3.742071], [-0.278529, 0.0, 5.9085], [3.063529, 2.785, 5.9085], [0.0, 0.0, 0.0], [2.785, 2.785, 0.0], [0.0, 0.0, 3.939], [2.785, 2.785, 3.939], [2.785, 0.0, 1.9695], [0.0, 2.785, 1.9695], [2.785, 0.0, 5.9085], [0.0, 2.785, 5.9085]]}, "structure_after_relaxing_A": {"symbols": ["O", "O", "O", "O", "O", "O", "O", "O", "O", "O", "O", "O", "Ta", "Nb", "Nb", "Nb", "K", "Na", "K", "Na"], "cell": [[5.57, 0.0, 0.0], [0.0, 5.57, 0.0], [4.2e-05, -1.4e-05, 7.956386]], "positions": [[1.321965, 1.461941, 7.8559], [4.132317, 1.346985, -0.000399], [1.437725, 4.223001, 7.956785], [4.248077, 4.108045, 0.100486], [0.05631, 0.083934, 1.987298], [2.70139, 2.728331, 1.989917], [1.309282, 1.475154, 4.079113], [4.120899, 1.335186, 3.978412], [1.449143, 4.2348, 3.977974], [4.260759, 4.094832, 3.877273], [5.513732, -0.083948, 5.969089], [2.868652, 2.841655, 5.966469], [0.0, -0.0, -0.0], [2.785, 2.785, -0.0], [2.1e-05, -7e-06, 3.978193], [2.785021, 2.784993, 3.978193], [2.793777, -0.008848, 1.990548], [0.013587, 2.771133, 1.993837], [2.776265, 0.008835, 5.965838], [-0.013546, 2.798853, 5.962549]]}}, {"material": "Ba₀.₅Pb₀.₅Ti₀.₇₅Ge₀.₂₅O₃", "is_an_ordered_model_of_an_alloy": true, "strains_along_the_cell_vectors_in_the_plane_percent": [-0.11, -0.11], "principal_strains_in_the_plane_percent": [-0.11, -0.11], "strain_along_the_growth_percent": 0.03, "mean_bonds_A": {"Ti–O": 1.982, "Ge–O": 1.935}, "mean_B_O_B_angles_degrees": {"in the plane": 179.2, "across the plane": 180.0}, "electronic_permittivity_r2scan": 6.28, "share_of_exact_exchange": 0.159, "orbitals_of_the_edges_r2scan": {"valence": {"O 2p": 0.729, "Pb 6s": 0.268}, "conduction": {"Ti 3d": 0.999}}, "gap_eV": {"r²SCAN": 1.826, "HSE06": 2.629, "dielectric-dependent hybrid": 2.652, "that hybrid with spin–orbit coupling": 2.629}, "structure_before_relaxing_A": {"symbols": ["O", "O", "O", "O", "O", "O", "O", "O", "O", "O", "O", "O", "Ti", "Ti", "Ti", "Ge", "Ba", "Pb", "Ba", "Pb"], "cell": [[5.57, 0.0, 0.0], [0.0, 5.57, 0.0], [0.0, 0.0, 7.891096]], "positions": [[1.25325, 1.53175, -0.197269], [4.03825, 1.25325, 0.197269], [1.53175, 4.31675, -0.197269], [4.31675, 4.03825, 0.197269], [0.278512, 0.0, 1.972774], [2.506488, 2.785, 1.972774], [1.25325, 1.53175, 4.142817], [4.03825, 1.25325, 3.748279], [1.53175, 4.31675, 4.142817], [4.31675, 4.03825, 3.748279], [-0.278512, 0.0, 5.918322], [3.063512, 2.785, 5.918322], [0.0, 0.0, 0.0], [2.785, 2.785, 0.0], [0.0, 0.0, 3.945548], [2.785, 2.785, 3.945548], [2.785, 0.0, 1.972774], [0.0, 2.785, 1.972774], [2.785, 0.0, 5.918322], [0.0, 2.785, 5.918322]]}, "structure_after_relaxing_A": {"symbols": ["O", "O", "O", "O", "O", "O", "O", "O", "O", "O", "O", "O", "Ti", "Ti", "Ti", "Ge", "Ba", "Pb", "Ba", "Pb"], "cell": [[5.57, 0.0, 0.0], [0.0, 5.57, 0.0], [0.000257, 9e-06, 7.888063]], "positions": [[1.389949, 1.398363, 7.888168], [4.180333, 1.398511, 0.000232], [1.389924, 4.171498, 7.887831], [4.180308, 4.171646, -0.000104], [0.00019, -0.000123, 1.983978], [2.784564, 2.785154, 2.015718], [1.400154, 1.429256, 3.94394], [4.169663, 1.428912, 3.94372], [1.400594, 4.141098, 3.944343], [4.170102, 4.140753, 3.944123], [5.570067, 0.000133, 5.904085], [2.785692, 2.784856, 5.872346], [0.0, -0.0, 0.0], [2.785, 2.785, 0.0], [0.000128, 5e-06, 3.944032], [2.785128, 2.785005, 3.944032], [2.785145, -5.5e-05, 1.978522], [0.000693, 2.784924, 2.003876], [2.785112, 6.4e-05, 5.909541], [-0.000436, 2.785085, 5.884188]]}}], "superlattice": {"thicknesses_A": {"Ba₀.₅Pb₀.₅Ti₀.₇₅Ge₀.₂₅O₃": 21.7, "K₀.₅Na₀.₅Ta₀.₂₅Nb₀.₇₅O₃": 25.9}, "atoms_held": [1, 3, 6, 8, 11, 14, 17, 20, 23, 26, 29, 31, 34, 36, 39, 42, 45, 48, 51, 53, 56, 59, 63, 66, 70, 73, 76, 79, 82, 85, 89, 92, 95, 98, 102, 105, 108, 111, 115, 118], "structure_before_relaxing_A": {"symbols": ["O", "O", "O", "O", "O", "O", "O", "O", "O", "O", "O", "O", "O", "O", "O", "O", "O", "O", "O", "O", "O", "O", "O", "O", "O", "O", "O", "O", "O", "O", "O", "O", "O", "Ti", "Ti", "Ti", "Ti", "Ti", "Ti", "Ti", "Ti", "Ge", "Ge", "Ge", "Ba", "Ba", "Ba", "Pb", "Pb", "Pb", "Ba", "Ba", "Pb", "Pb", "Pb", "O", "O", "O", "O", "O", "O", "O", "O", "O", "O", "O", "O", "O", "O", "O", "O", "O", "O", "O", "O", "O", "O", "O", "O", "O", "O", "O", "O", "O", "O", "O", "O", "O", "O", "O", "O", "O", "O", "O", "Ta", "Ta", "Ta", "Nb", "Nb", "Nb", "Nb", "Nb", "Nb", "Nb", "Nb", "Nb", "Nb", "K", "K", "K", "Na", "Na", "Na", "K", "K", "K", "K", "Na", "Na", "Na"], "cell": [[5.57, 0.0, 0.0], [0.0, 5.57, 0.0], [0.000843, -2.1e-05, 47.550428]], "positions": [[1.389692, 1.398354, 0.000105], [1.389949, 1.398363, 7.888168], [1.390206, 1.398372, 15.776231], [4.18059, 1.39852, 7.888295], [4.180847, 1.398529, 15.776358], [1.39051, 4.171468, 47.550196], [1.389924, 4.171498, 7.887831], [1.390181, 4.171507, 15.775894], [4.180565, 4.171655, 7.887959], [4.180822, 4.171664, 15.776022], [0.00019, 5.569877, 1.983978], [0.000447, 5.569886, 9.872041], [0.000704, 5.569895, 17.760104], [2.784564, 2.785154, 2.015718], [2.784821, 2.785163, 9.903781], [2.785078, 2.785172, 17.791844], [1.400154, 1.429256, 3.94394], [1.400411, 1.429265, 11.832003], [1.400668, 1.429274, 19.720066], [4.169663, 1.428912, 3.94372], [4.16992, 1.428921, 11.831783], [4.170177, 1.42893, 19.719846], [1.400594, 4.141098, 3.944343], [1.400851, 4.141107, 11.832406], [1.401108, 4.141116, 19.720469], [4.170102, 4.140753, 3.944123], [4.170359, 4.140762, 11.832186], [4.170616, 4.140771, 19.720249], [5.570067, 0.000133, 5.904085], [0.000324, 0.000142, 13.792148], [2.785692, 2.784856, 5.872346], [2.785949, 2.784865, 13.760409], [2.786206, 2.784874, 21.648472], [0.0, -0.0, -0.0], [0.000257, 9e-06, 7.888063], [0.000514, 1.8e-05, 15.776126], [2.785257, 2.785009, 7.888063], [2.785514, 2.785018, 15.776126], [0.000128, 5e-06, 3.944032], [0.000385, 1.4e-05, 11.832095], [0.000642, 2.3e-05, 19.720158], [2.785128, 2.785005, 3.944032], [2.785385, 2.785014, 11.832095], [2.785642, 2.785023, 19.720158], [2.785145, 5.569945, 1.978522], [2.785402, 5.569954, 9.866585], [2.785659, 5.569963, 17.754648], [0.000693, 2.784924, 2.003876], [0.00095, 2.784933, 9.891939], [0.001207, 2.784942, 17.780002], [2.785112, 6.4e-05, 5.909541], [2.785369, 7.3e-05, 13.797604], [5.569564, 2.785085, 5.884188], [5.569821, 2.785094, 13.772251], [5.570078, 2.785103, 21.660314], [1.32264, 1.461976, 23.580784], [1.322682, 1.461962, 31.53717], [1.322724, 1.461948, 39.493556], [4.133034, 1.347006, 23.680871], [4.133076, 1.346992, 31.637257], [4.133118, 1.346978, 39.593643], [4.13316, 1.346964, 47.550029], [1.4384, 4.223036, 23.681669], [1.438442, 4.223022, 31.638055], [1.438484, 4.223008, 39.594441], [4.248794, 4.108066, 23.781756], [4.248836, 4.108052, 31.738142], [4.248878, 4.108038, 39.694528], [4.248077, 4.108045, 0.100486], [0.057027, 0.083955, 25.668568], [0.057069, 0.083941, 33.624954], [0.057111, 0.083927, 41.58134], [2.702107, 2.728352, 25.671187], [2.702149, 2.728338, 33.627573], [2.702191, 2.728324, 41.583959], [1.309999, 1.475175, 27.760383], [1.310041, 1.475161, 35.716769], [1.310083, 1.475147, 43.673155], [4.121616, 1.335207, 27.659682], [4.121658, 1.335193, 35.616068], [4.1217, 1.335179, 43.572454], [1.44986, 4.234821, 27.659244], [1.449902, 4.234807, 35.61563], [1.449944, 4.234793, 43.572016], [4.261476, 4.094853, 27.558543], [4.261518, 4.094839, 35.514929], [4.26156, 4.094825, 43.471315], [5.514407, 5.486087, 21.693973], [5.514449, 5.486073, 29.650359], [5.514491, 5.486059, 37.606745], [5.514533, 5.486045, 45.563131], [2.869369, 2.841676, 29.647739], [2.869411, 2.841662, 37.604125], [2.869453, 2.841648, 45.560511], [0.000717, 2.1e-05, 23.68127], [0.000759, 7e-06, 31.637656], [0.000801, -7e-06, 39.594042], [2.785717, 2.785021, 23.68127], [2.785759, 2.785007, 31.637656], [2.785801, 2.784993, 39.594042], [2.785, 2.785, -0.0], [0.000738, 1.4e-05, 27.659463], [0.00078, 0.0, 35.615849], [0.000822, -1.4e-05, 43.572235], [2.785738, 2.785014, 27.659463], [2.78578, 2.785, 35.615849], [2.785822, 2.784986, 43.572235], [2.794494, 5.561173, 25.671818], [2.794536, 5.561159, 33.628204], [2.794578, 5.561145, 41.58459], [0.014304, 2.771154, 25.675107], [0.014346, 2.77114, 33.631493], [0.014388, 2.771126, 41.587879], [2.77694, 0.00887, 21.690722], [2.776982, 0.008856, 29.647108], [2.777024, 0.008842, 37.603494], [2.777066, 0.008828, 45.55988], [5.557171, 2.798874, 29.643819], [5.557213, 2.79886, 37.600205], [5.557255, 2.798846, 45.556591]]}, "structure_after_relaxing_A": {"symbols": ["O", "O", "O", "O", "O", "O", "O", "O", "O", "O", "O", "O", "O", "O", "O", "O", "O", "O", "O", "O", "O", "O", "O", "O", "O", "O", "O", "O", "O", "O", "O", "O", "O", "Ti", "Ti", "Ti", "Ti", "Ti", "Ti", "Ti", "Ti", "Ge", "Ge", "Ge", "Ba", "Ba", "Ba", "Pb", "Pb", "Pb", "Ba", "Ba", "Pb", "Pb", "Pb", "O", "O", "O", "O", "O", "O", "O", "O", "O", "O", "O", "O", "O", "O", "O", "O", "O", "O", "O", "O", "O", "O", "O", "O", "O", "O", "O", "O", "O", "O", "O", "O", "O", "O", "O", "O", "O", "O", "O", "Ta", "Ta", "Ta", "Nb", "Nb", "Nb", "Nb", "Nb", "Nb", "Nb", "Nb", "Nb", "Nb", "K", "K", "K", "Na", "Na", "Na", "K", "K", "K", "K", "Na", "Na", "Na"], "cell": [[5.57, 0.0, 0.0], [0.0, 5.57, 0.0], [0.000843, -2.1e-05, 47.550428]], "positions": [[1.382637, 1.344428, -0.024527], [1.389949, 1.398363, 7.888168], [1.392105, 1.342976, 15.777513], [4.18059, 1.39852, 7.888295], [4.178825, 1.342699, 15.778547], [1.371805, 4.130905, 47.567264], [1.389924, 4.171498, 7.887831], [1.395114, 4.121439, 15.789767], [4.180565, 4.171655, 7.887959], [4.176138, 4.121016, 15.791154], [0.00389, 5.503821, 2.001835], [0.000447, 5.569886, 9.872041], [0.001389, 5.496757, 17.786658], [2.772568, 2.758218, 2.034544], [2.784821, 2.785163, 9.903781], [2.783718, 2.757544, 17.798031], [1.409343, 1.395667, 3.959882], [1.400411, 1.429265, 11.832003], [1.402515, 1.396657, 19.743197], [4.158756, 1.396325, 3.956211], [4.16992, 1.428921, 11.831783], [4.166798, 1.396277, 19.738702], [1.397576, 4.09635, 3.945541], [1.400851, 4.141107, 11.832406], [1.385594, 4.067588, 19.729273], [4.169725, 4.09819, 3.942376], [4.170359, 4.140762, 11.832186], [4.187125, 4.067287, 19.723055], [5.569241, -0.059194, 5.907026], [0.000324, 0.000142, 13.792148], [2.785554, 2.779426, 5.88054], [2.785949, 2.784865, 13.760409], [2.792367, 2.774911, 21.665199], [0.009876, 0.111174, -0.081807], [0.000257, 9e-06, 7.888063], [0.000279, 0.110977, 15.77335], [2.785257, 2.785009, 7.888063], [2.784794, 2.853164, 15.791769], [-0.000271, 0.128227, 3.930918], [0.000385, 1.4e-05, 11.832095], [-0.001064, 0.158243, 19.737649], [2.786921, 2.815866, 3.957688], [2.785385, 2.785014, 11.832095], [2.786306, 2.81424, 19.730312], [2.786728, 5.590744, 1.980731], [2.785402, 5.569954, 9.866585], [2.784636, 5.584067, 17.789031], [0.016933, 2.99419, 2.066816], [0.00095, 2.784933, 9.891939], [-0.00056, 2.992327, 17.773818], [2.785113, 0.008042, 5.916755], [2.785369, 7.3e-05, 13.797604], [5.570898, 2.922827, 5.897043], [5.569821, 2.785094, 13.772251], [5.573176, 2.986925, 21.472058], [1.413202, 1.355065, 23.677699], [1.322682, 1.461962, 31.53717], [1.302089, 1.472384, 39.49532], [4.176544, 1.374656, 23.703736], [4.133076, 1.346992, 31.637257], [4.102388, 1.329287, 39.586476], [4.179645, 1.347853, 47.546408], [1.359305, 4.125888, 23.6941], [1.438442, 4.223022, 31.638055], [1.417892, 4.20716, 39.595013], [4.190518, 4.144866, 23.717743], [4.248836, 4.108052, 31.738142], [4.230073, 4.106833, 39.681959], [4.191235, 4.139095, 0.028542], [0.024619, -0.027394, 25.675434], [0.057069, 0.083941, 33.624954], [0.033253, 0.063415, 41.574218], [2.746935, 2.754665, 25.663481], [2.702149, 2.728338, 33.627573], [2.679206, 2.733634, 41.581656], [1.288181, 1.471276, 27.721246], [1.310041, 1.475161, 35.716769], [1.227185, 1.544322, 43.636595], [4.071999, 1.254569, 27.659552], [4.121658, 1.335193, 35.616068], [4.036895, 1.276886, 43.567782], [1.48227, 4.230143, 27.663492], [1.449902, 4.234807, 35.61563], [1.457229, 4.270805, 43.560319], [4.325173, 4.011615, 27.599791], [4.261518, 4.094839, 35.514929], [4.268148, 4.061781, 43.499417], [5.56204, 5.486588, 21.702219], [5.524395, 5.46949, 29.650214], [5.514491, 5.486059, 37.606745], [5.543347, 5.501761, 45.556737], [2.854246, 2.821222, 29.649621], [2.869411, 2.841662, 37.604125], [2.783141, 2.804606, 45.552983], [0.003932, 0.075662, 23.698714], [0.000759, 7e-06, 31.637656], [0.050638, 0.016623, 39.608434], [2.787882, 2.838357, 23.653839], [2.785759, 2.785007, 31.637656], [2.844283, 2.793547, 39.570364], [2.803177, 2.844315, -0.074726], [-0.005644, 0.098301, 27.671076], [0.00078, 0.0, 35.615849], [0.10011, 0.034898, 43.607454], [2.809924, 2.880438, 27.643514], [2.78578, 2.785, 35.615849], [2.889988, 2.784151, 43.517783], [2.7848, 5.598121, 25.663631], [2.794536, 5.561159, 33.628204], [2.824787, 5.557224, 41.570063], [0.050982, 2.949291, 25.680197], [0.014346, 2.77114, 33.631493], [0.156934, 2.831095, 41.586313], [2.785788, 0.015748, 21.647699], [2.772226, 0.02843, 29.658013], [2.777024, 0.008842, 37.603494], [2.807719, 0.012612, 45.573145], [5.585659, 2.887476, 29.649722], [5.557213, 2.79886, 37.600205], [5.679856, 2.923385, 45.603932]]}}, "run_times": ["r²SCAN relaxation of a strained layer in the DFT code, 4 runs (20 atoms): 37 to 85 s each on 16 vCPUs (AMD EPYC, Intel Xeon).", "r²SCAN bands and permittivity of a strained layer in the DFT code, 2 runs (20 atoms): 71 to 143 s each on 16 vCPUs (AMD EPYC).", "r²SCAN, HSE06, dielectric-dependent hybrid and spin–orbit levels of a strained layer in the DFT code, 2 runs (20 atoms): 139 to 200 s each on 16 vCPUs (AMD EPYC, Intel Xeon).", "r²SCAN relaxation of the superlattice (120 atoms): 455 s on 16 vCPUs (AMD EPYC)."]}